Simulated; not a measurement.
{"material": "amorphous SiO₂/largely crystalline HfO₂ with an oxide layer of 50% Mg and 50% W, at 3.6×10¹⁴ cations/cm²", "family": "thinner and thicker dipole layers between amorphous silica and largely crystalline hafnia", "design": {"dopant": "Mg", "codopant": "W", "share": 50, "cations": 4}, "added_cations_1e14_per_cm2": {"Mg": 1.81, "W": 1.81}, "method": "Learned potentials made this structure. NEP89 quenched the two films, and PET-MAD relaxed them, and then, with every mass set to 25 u, melted the middle of the stack at 5000 K, held it at 3200 K for 4.5 ps, cooled it to 1400 K in 9 ps and then to 100 K, and relaxed it. r²SCAN at 500 eV (PAW, Γ point, dipole correction) then relaxed it for up to 12 steps, towards 0.12 eV/Å. Atoms tagged 0 stayed where the potentials put them, and those tagged 2 moved as one body. The undoped stacks' and crystalline oxides' values were calculated beforehand in the DFT code, with the same PAW files. A threshold shift is the vacuum step of a blank, which is the same stack with a layer of HfO₂, less this stack's. The blank's layer has as many cations as this one. What HSE06 adds to the blank is taken from a blank with eight. No cell was tested for whether bonds still join the silica to the hafnia.", "check_against_measurements": "At this dose the method failed its check. With La, Al and Y, mean shifts from the blank were 0.165 V off, where predicting no shift gives 0.166, though the three came out in the measured order. From the stack with no layer, which wasn't the check's zero, they were 0.05 V off. The measured values were interpolated or scaled from other doses, and the other elements and quantities are unchecked at this one. Measured with Mg alone, in other stacks: −0.2 V (Ritzenthaler et al., ICICDT 2015) and −0.5 V (Sato et al., VLSI Symposium 2008), both at unknown doses. No measured shift was compared for W.", "limits": "There is no silicon channel, gate metal or fixed charge, and the layer was put at the interface by hand. The potentials have no explicit long-range electrostatics. PET-MAD's energies favour large dipoles more than r²SCAN's do, so it probably exaggerates differences between layers. The slab's free faces can set its gap. The melt's height is fixed by an assumed volume for each oxide, which the added thickness mostly repeats.", "note": "This is one small glass. Its step scatters from glass to glass by 0.6 to 1.2 V, depending on the layer, so only the mean of many is a prediction. A state's shares are as the DFT code divides it among the atoms, and another division would give other shares.", "zero_of_the_shifts": "The blank only adds HfO₂ to HfO₂, which should shift nothing, yet its vacuum step lies 0.21 ± 0.05 V from that of the stack with no layer, for an unknown cause. So the zero of these shifts is unsure by about that much, and those from the blank were mostly more negative than the measured ones.", "threshold_shift_of_all_cells_V": {"mean": -0.209, "standard_error": 0.069, "cells": 128, "mean_from_the_stack_with_no_layer": 0.004}, "r2SCAN": {"vacuum_step_hafnia_less_silica_eV": -1.853, "slab_gap_eV": 3.012, "highest_filled_state_shares": {"O": 0.94, "Si": 0.05, "Hf": 0.01, "W": 0.0, "Mg": 0.01}, "lowest_empty_state_shares": {"O": 0.37, "Si": 0.02, "Hf": 0.05, "W": 0.56, "Mg": 0.0}, "threshold_shift_V": -0.022, "largest_force_left_eV_per_angstrom": 0.105, "dopants": {"Mg": {"effective_coordination_number": 3.51, "oxygen_bond_angstrom": 1.951, "share_of_its_oxygens_on_Si": 0.57, "share_of_its_oxygens_on_Hf": 0.43}, "W": {"effective_coordination_number": 4.45, "oxygen_bond_angstrom": 1.829, "share_of_its_oxygens_on_Si": 0.2, "share_of_its_oxygens_on_Hf": 0.7}}, "Si_O_Si_bridges": 39, "oxygens_on_one_Si": 18, "O_O_bonds": 0}, "structure_from_the_learned_potentials": {"cell_angstrom": [10.5, 10.5, 28.0], "elements": "O Si Si Si O O O Si O O O Si Si O Si O Si Si Si O Si O O Si O O O Si Si O O O O O Si O O Si O O Si O O O O Si O O Si O O O O Si O Si O O O Si Si O O Si O O O O O O O O Hf O O Hf O O O O Hf O O Hf Hf O Hf O O O Hf O Hf O O O O O Hf O Hf O O O Hf O O Hf O O Hf Hf O O Hf O O O O Hf Hf O O O O Hf O Hf O O Hf O O O Hf O O O Hf O Hf O O Hf W O O O O O O Mg O W O Mg", "tags": "111000111110010001101110010110011100010110000011001010110000011100100001212122111212211222111112212121112212111121222211221111222212112222221121111111111111", "positions_angstrom": [[3.224, 3.241, 12.187], [3.352, 4.546, 11.164], [6.796, 6.861, 9.087], [1.159, 3.825, 5.968], [6.919, 7.622, 5.984], [6.469, 1.469, 6.206], [9.922, 4.293, 9.91], [8.372, 4.337, 10.553], [4.09, 8.621, 15.127], [7.664, 0.22, 11.257], [1.727, 9.894, 10.405], [8.874, 3.632, 6.294], [10.361, 4.846, 8.469], [3.834, 3.638, 14.803], [3.841, 4.795, 5.772], [1.033, 4.197, 7.555], [7.846, 0.888, 6.883], [8.225, 1.155, 10.021], [3.392, 10.447, 10.097], [4.77, 3.497, 5.373], [5.851, 6.17, 11.763], [1.457, 9.016, 15.202], [2.038, 8.279, 12.513], [8.081, 8.376, 6.868], [1.217, 0.791, 8.205], [7.043, 5.021, 11.707], [1.856, 8.238, 7.386], [1.491, 9.687, 12.167], [0.469, 10.467, 9.356], [8.982, 2.022, 6.587], [10.392, 9.069, 8.838], [4.415, 5.52, 11.937], [6.049, 7.202, 10.528], [6.212, 6.718, 13.278], [2.26, 1.358, 7.102], [3.602, 4.779, 7.371], [3.718, 9.927, 8.596], [0.111, 9.544, 15.902], [2.317, 4.683, 5.18], [7.878, 2.762, 10.288], [2.349, 1.931, 11.865], [7.567, 8.204, 8.427], [1.594, 2.268, 5.954], [10.159, 4.002, 5.342], [4.715, 6.122, 5.451], [6.066, 3.047, 6.256], [10.412, 9.898, 12.222], [4.458, 9.972, 11.119], [0.318, 7.854, 7.862], [0.245, 6.421, 8.635], [2.901, 1.5, 10.384], [8.157, 9.908, 6.327], [2.311, 0.524, 12.713], [4.162, 3.597, 8.314], [9.418, 9.762, 14.871], [6.004, 5.53, 17.507], [7.372, 3.883, 5.732], [3.384, 2.216, 7.915], [7.768, 0.681, 8.468], [3.17, 9.232, 7.219], [5.41, 7.195, 6.46], [4.124, 4.01, 9.842], [7.749, 5.59, 9.501], [2.672, 7.932, 15.491], [5.585, 6.609, 7.976], [2.811, 0.039, 6.326], [9.861, 0.922, 9.988], [9.612, 7.793, 6.741], [8.996, 4.578, 7.616], [4.389, 8.449, 6.528], [5.712, 3.369, 7.828], [9.165, 4.462, 14.68], [4.22, 0.045, 22.391], [5.526, 6.219, 16.127], [5.692, 0.046, 21.006], [5.896, 7.952, 14.962], [2.928, 8.802, 22.764], [8.213, 7.044, 20.812], [0.798, 2.444, 12.13], [8.098, 9.626, 18.482], [8.323, 2.901, 18.6], [8.216, 3.545, 20.813], [8.876, 7.409, 12.949], [4.22, 3.546, 22.394], [6.804, 5.298, 21.298], [6.634, 9.129, 16.489], [0.942, 7.005, 18.154], [5.688, 7.046, 21.004], [0.121, 1.795, 22.814], [0.121, 8.797, 22.817], [2.023, 4.699, 15.169], [2.313, 3.586, 16.94], [3.071, 3.91, 18.75], [6.71, 9.352, 13.624], [0.675, 5.765, 16.372], [2.967, 0.046, 20.806], [5.368, 8.794, 22.82], [9.073, 1.869, 13.579], [9.472, 3.545, 22.395], [9.916, 1.642, 19.027], [1.554, 5.3, 21.292], [6.741, 1.697, 19.062], [9.403, 6.468, 18.171], [10.07, 8.552, 17.096], [1.558, 1.797, 21.291], [0.436, 7.049, 21.002], [6.632, 6.746, 18.405], [6.808, 1.796, 21.3], [0.673, 2.842, 15.109], [1.973, 2.143, 18.954], [9.242, 5.242, 16.514], [8.003, 7.851, 17.479], [5.692, 3.546, 21.007], [7.36, 4.463, 17.487], [1.556, 8.798, 21.29], [0.441, 0.047, 21.001], [0.119, 5.297, 22.817], [5.366, 5.297, 22.82], [9.936, 3.728, 17.654], [0.766, 2.287, 17.337], [9.47, 7.046, 22.394], [8.218, 0.04, 20.814], [2.043, 5.375, 10.98], [2.496, 7.576, 17.07], [8.076, 6.789, 15.67], [8.691, 9.39, 13.049], [2.965, 3.548, 20.81], [9.475, 0.043, 22.393], [8.179, 5.298, 22.768], [8.181, 1.798, 22.769], [6.808, 0.549, 17.346], [2.925, 5.302, 22.763], [5.63, 1.696, 16.117], [2.603, 6.556, 14.613], [6.806, 8.796, 21.297], [2.961, 7.055, 20.808], [0.44, 3.548, 21.002], [2.929, 1.799, 22.763], [4.217, 7.048, 22.392], [5.369, 1.796, 22.82], [10.002, 10.164, 18.893], [0.937, 8.794, 19.22], [8.179, 8.795, 22.77], [8.07, 5.668, 13.454], [5.378, 2.759, 14.627], [0.995, 4.804, 13.516], [5.363, 1.65, 13.272], [8.29, 1.638, 16.971], [4.838, 4.67, 18.252], [0.413, 0.305, 16.962], [9.15, 4.326, 12.206], [5.894, 0.023, 12.203], [1.754, 5.352, 19.111], [10.208, 3.159, 13.451], [6.61, 3.975, 14.339], [1.721, 6.427, 12.563]]}, "structure_after_r2SCAN": {"cell_angstrom": [10.5, 10.5, 28.0], "elements": "O Si Si Si O O O Si O O O Si Si O Si O Si Si Si O Si O O Si O O O Si Si O O O O O Si O O Si O O Si O O O O Si O O Si O O O O Si O Si O O O Si Si O O Si O O O O O O O O Hf O O Hf O O O O Hf O O Hf Hf O Hf O O O Hf O Hf O O O O O Hf O Hf O O O Hf O O Hf O O Hf Hf O O Hf O O O O Hf Hf O O O O Hf O Hf O O Hf O O O Hf O O O Hf O Hf O O Hf W O O O O O O Mg O W O Mg", "tags": "111000111110010001101110010110011100010110000011001010110000011100100001212122111212211222111112212121112212111121222211221111222212112222221121111111111111", "positions_angstrom": [[3.177, 3.292, 12.126], [3.327, 4.566, 11.079], [6.782, 6.883, 9.082], [1.159, 3.825, 5.968], [6.919, 7.622, 5.984], [6.469, 1.469, 6.206], [9.916, 4.262, 9.884], [8.362, 4.382, 10.518], [4.018, 8.926, 14.944], [7.684, 0.274, 11.223], [1.734, 9.934, 10.373], [8.874, 3.632, 6.294], [10.361, 4.846, 8.469], [3.864, 3.876, 14.645], [3.841, 4.795, 5.772], [1.033, 4.197, 7.555], [7.846, 0.888, 6.883], [8.241, 1.211, 9.982], [3.367, 10.534, 10.052], [4.77, 3.497, 5.373], [5.749, 6.226, 11.728], [1.341, 9.185, 14.958], [2.134, 8.357, 12.413], [8.081, 8.376, 6.868], [1.217, 0.791, 8.205], [6.905, 5.053, 11.698], [1.856, 8.238, 7.386], [1.504, 9.745, 12.121], [0.46, 10.475, 9.342], [8.982, 2.022, 6.587], [10.392, 9.069, 8.838], [4.282, 5.626, 11.9], [5.991, 7.238, 10.486], [6.112, 6.846, 13.206], [2.26, 1.358, 7.102], [3.602, 4.779, 7.371], [3.718, 9.927, 8.596], [0.029, 9.761, 15.703], [2.317, 4.683, 5.18], [7.863, 2.796, 10.276], [2.269, 2.009, 11.789], [7.567, 8.204, 8.427], [1.594, 2.268, 5.954], [10.159, 4.002, 5.342], [4.715, 6.122, 5.451], [6.066, 3.047, 6.256], [10.424, 9.898, 12.15], [4.457, 10.151, 11.087], [0.318, 7.854, 7.862], [0.245, 6.421, 8.635], [2.815, 1.574, 10.315], [8.157, 9.908, 6.327], [2.249, 0.622, 12.666], [4.162, 3.597, 8.314], [9.312, 9.973, 14.7], [6.034, 5.715, 17.327], [7.372, 3.883, 5.732], [3.384, 2.216, 7.915], [7.768, 0.681, 8.468], [3.17, 9.232, 7.219], [5.41, 7.195, 6.46], [4.207, 3.999, 9.845], [7.759, 5.638, 9.518], [2.622, 8.191, 15.3], [5.585, 6.609, 7.976], [2.811, 0.039, 6.326], [9.866, 0.955, 9.962], [9.612, 7.793, 6.741], [8.996, 4.578, 7.616], [4.389, 8.449, 6.528], [5.712, 3.369, 7.828], [9.234, 4.693, 14.53], [4.293, 0.342, 22.156], [5.527, 6.47, 15.998], [5.766, 0.343, 20.771], [5.8, 8.18, 14.812], [3.001, 9.099, 22.528], [8.286, 7.341, 20.577], [0.734, 2.555, 12.019], [8.025, 9.809, 18.366], [8.339, 3.125, 18.35], [8.289, 3.842, 20.578], [8.758, 7.544, 12.762], [4.293, 3.842, 22.159], [6.877, 5.595, 21.062], [6.582, 9.315, 16.351], [0.941, 7.269, 17.986], [5.76, 7.343, 20.769], [0.194, 2.092, 22.579], [0.194, 9.093, 22.581], [2.046, 4.943, 14.995], [2.306, 3.811, 16.738], [3.087, 4.145, 18.526], [6.66, 9.515, 13.506], [0.708, 6.019, 16.201], [3.04, 0.343, 20.57], [5.441, 9.091, 22.584], [8.998, 2.112, 13.456], [9.545, 3.842, 22.159], [9.943, 1.886, 18.803], [1.627, 5.597, 21.057], [6.765, 1.959, 18.876], [9.423, 6.696, 18.008], [9.997, 8.794, 16.921], [1.63, 2.094, 21.056], [0.509, 7.346, 20.766], [6.668, 6.873, 18.288], [6.88, 2.092, 21.064], [0.684, 2.987, 14.932], [2.005, 2.381, 18.769], [9.285, 5.505, 16.348], [7.965, 8.053, 17.321], [5.765, 3.843, 20.772], [7.391, 4.667, 17.267], [1.63, 9.095, 21.054], [0.514, 0.344, 20.765], [0.192, 5.594, 22.581], [5.439, 5.594, 22.585], [9.949, 3.906, 17.373], [0.799, 2.48, 17.138], [9.543, 7.343, 22.158], [8.291, 0.336, 20.578], [2.029, 5.37, 10.752], [2.45, 7.91, 16.893], [8.073, 6.99, 15.522], [8.622, 9.514, 12.869], [3.038, 3.845, 20.574], [9.548, 0.34, 22.158], [8.252, 5.595, 22.532], [8.254, 2.095, 22.533], [6.763, 0.731, 17.218], [2.998, 5.599, 22.528], [5.561, 1.905, 16.031], [2.666, 6.763, 14.506], [6.879, 9.093, 21.062], [3.034, 7.352, 20.572], [0.513, 3.845, 20.766], [3.002, 2.096, 22.527], [4.29, 7.344, 22.157], [5.442, 2.092, 22.584], [9.95, 10.412, 18.71], [0.916, 9.085, 19.008], [8.252, 9.092, 22.535], [7.997, 5.823, 13.356], [5.397, 2.976, 14.543], [1.046, 4.977, 13.335], [5.458, 1.901, 13.162], [8.254, 1.78, 16.782], [4.868, 4.829, 18.022], [0.394, 0.52, 16.736], [9.103, 4.524, 12.102], [5.883, 0.232, 12.147], [1.806, 5.622, 18.888], [10.198, 3.339, 13.35], [6.655, 4.189, 14.387], [1.791, 6.512, 12.296]]}, "run_times": ["melt and quench of 2 cells with the learned potential PET-MAD, 64 runs (156 atoms): 2,168 to 6,032 s each on 4 vCPUs (AMD EPYC, Intel Xeon).", "r²SCAN relaxation, 128 runs (156 atoms): 76 to 901 s each on 16 vCPUs (AMD EPYC, Intel Xeon).", "HSE06 single point, 4 runs (156 atoms): 387 to 695 s each on 16 vCPUs (AMD EPYC)."]}